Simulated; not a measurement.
{"formula": "Ba2Au3In2", "space_group": "C2/m", "property": "orbital make-up of the electronic states", "method": {"name": "r²SCAN, with Löwdin's projections of the states", "program": "our DFT code", "known_error": "In our tests on 61 crystals, our DFT code and VASP agreed within 0.05 eV on a centre and 1 point on a share nine times in ten, but another choice of orbitals often changes a share by 10 to 60% of itself, and typically moves a centre by 0.1 eV, or by 0.3 for an early metal's d and 0.7 for a metal's p."}, "notes": ["Our DFT code projects the states on free atoms' orbitals, made orthogonal by Löwdin's method, and our own script averages over energy, so counts and shares are approximate.", "A shell's centre is the mean energy of the middle 80% of its filled states, over all its element's atoms, and its marks are the means around their 10% and 90% points. Its count includes its share of the bonds, so a formally empty shell has one too.", "Energies are from the Fermi level, and states are counted down to −12 eV, or −17 for Ba 5p, In 5s and In 5p. A shell may have gaps between its marks, so its centre is a mean and needn't be a level. Weight in a distant band can pull a mark far out, and the centre too.", "Densities of states are of both spins, and are converged to about 5%, except beside narrow peaks and in dips. Those at the Fermi level are averaged over about 0.1 eV, so beside a steep edge they take in its tail.", "The rest of the states lies in shells that aren't named, such as most elements' outer s, or in no orbital, as between the atoms. Most metals' empty p shells aren't projected on, so their neighbours' counts and shares take in part of that weight.", "The empty d shell of Ba is projected on for the shares, and not for the counts.", "The d shell of Ba is wide enough to take in part of the neighbours' states, so its weight at the Fermi level can be too high.", "These states are calculated without spin–orbit coupling, which would split Au 5d, Ba 5p and In 5p."], "structure": {"cell": {"a": 16.677, "b": 4.741, "c": 13.246, "beta": 124.61}, "sites": [["Ba", "4i", 0.1117, 0, 0.4546], ["Ba", "4i", 0.2265, 0, 0.8387], ["Au", "4i", 0.0975, 0, 0.9617], ["Au", "4i", 0.3438, 0, 0.6938], ["Au", "4i", 0.4395, 0, 0.3724], ["In", "4i", 0.1094, 0, 0.1776], ["In", "4i", 0.4498, 0, 0.1659]], "relaxed_in": "r²SCAN", "starting_structure": "a calculated one from the Alexandria database"}, "values": {"filled_shells": {"Ba 5p": {"electrons_per_atom": 6.0, "centre_eV": -14.13, "lower_mark_eV": -14.3, "upper_mark_eV": -14.0}, "Au 5d": {"electrons_per_atom": 9.7, "centre_eV": -4.68, "lower_mark_eV": -5.4, "upper_mark_eV": -4.0}, "In 5s": {"electrons_per_atom": 1.6, "centre_eV": -5.2, "lower_mark_eV": -7.8, "upper_mark_eV": -1.4}, "In 5p": {"electrons_per_atom": 2.3, "centre_eV": -2.68, "lower_mark_eV": -6.4, "upper_mark_eV": -0.3}}, "states_at_the_fermi_level_per_eV_per_atom": 0.43, "mean_states_per_eV_per_atom_in_ranges_from_the_fermi_level": {"−1.5 to 0 eV": 0.38, "−0.3 to 0 eV": 0.49, "0 to 0.3 eV": 0.57, "0 to 1.5 eV": 0.65}, "shares_at_the_fermi_level_percent": {"In 5p": 40, "Ba 5d": 33, "Au 5d": 5, "In 5s": 3, "the rest": 19}, "states_at_the_fermi_level_per_eV_per_atom_of_its_element": {"Ba 5d": 0.5, "Au 5d": 0.049, "In 5s": 0.046, "In 5p": 0.6}}, "ground_state": {"method": "r²SCAN", "program": "our DFT code", "energy_above_hull_meV_per_atom": 91, "magnetic_order": "none"}, "notes_on_the_results": {"notes": ["Within 1.5 eV of the Fermi level the density of states, per eV and atom and averaged over about 0.1 eV, is highest (0.84) at +1.40 eV. Within 1.5 eV of the Fermi level it is lowest (0.25) at −0.90 eV."]}, "run_times": {"this_property": ["Our DFT code, r²SCAN single point with density of states, 2 runs (14 atoms, 8×8×8 k-mesh, 15×15×15 k-mesh for the density of states): 8.6 to 8.7 min each on 16 vCPUs (Intel Xeon).", "Of these, the runs added for the analysis of the shells (methods run: r²SCAN) used 2.3 vCPU-hours.", "Of these, the runs added for the analysis of the Fermi level (methods run: r²SCAN) used 2.3 vCPU-hours.", "A calculation may also rest on runs that weren't added for it."]}}